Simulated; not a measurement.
{"formula": "ScMg3", "space_group": "Pm-3m", "property": "electric field gradients and quadrupole couplings", "method": {"name": "r²SCAN", "program": "dft", "known_error": "In our tests on 74 crystals, none a known magnet or with a U, 83 quadrupole couplings lay typically 10% from the measured ones, but small ones can be far off, and in four salts with nearly degenerate d orbitals Fe's Mössbauer splittings were mostly 1.6 to 3 times too large."}, "notes": ["The gradients are for atoms at rest. Vzz is the tensor's principal value of largest size. A coupling is the size of eQVzz/h, for the isotope's tabulated quadrupole moment Q (Stone, IAEA, INDC(NDS)-0833, 2021).", "The gradients are those of the magnetic state, whose order, uneven filling of the orbitals or slight distortion can give a site a gradient or an asymmetry that the structure's symmetry forbids. Where it makes a site's atoms differ, the largest is given. An NQR line leaves out the hyperfine field of that order, which would split it."], "caution": "The crystal's structure or ground state is in some doubt; see the notes after the results.", "values": {"sites": {"Sc": {"Vzz_1e21_V_per_m2": 0.0}, "Mg": {"Vzz_1e21_V_per_m2": 0.86, "asymmetry": 0.0, "Vzz_axis": "along ⟨100⟩", "isotope": "25Mg", "quadrupole_coupling_size_MHz": 4.13, "highest_NQR_line_MHz": 1.24}}}, "structure": {"cell": {"a": 4.507}, "sites": [["Sc", "1a", 0, 0, 0], ["Mg", "3c", 0, 0.5, 0.5]], "relaxed_in": "r²SCAN", "starting_structure": "a calculated one from the Materials Project"}, "ground_state": {"method": "r²SCAN", "program": "dft", "energy_above_hull_meV_per_atom": 0, "magnetic_order": "antiferromagnetic"}, "notes_on_the_results": {"notes": ["Among the atoms of Mg, Vzz lies along 3 different directions.", "The remaining notes are on the crystal's structure and ground state.", "Only some starts reach its moments, and DFT often gives such a metal moments that the real one lacks, so this one's may not be real."]}, "run_times": {"this_property": ["r²SCAN single point with electric field gradients (8 atoms, 13×13×13 k-mesh, spin-polarised): 21 s on 16 vCPUs (AMD EPYC).", "r²SCAN single point with electric field gradients (8 atoms, 1,024 k-points, spin-polarised): 24 s on 4 vCPUs (AMD EPYC).", "Together these used 7.2 vCPU-minutes."]}}